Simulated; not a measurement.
{"formula": "MnRhAu2", "space_group": "I-4m2", "property": "Bader charges", "method": {"name": "r²SCAN, with Bader's analysis of the density", "program": "our DFT code", "known_error": "In our tests on over 100 crystals, our DFT code's and VASP's mean charges of an element differed by 0.01 e in the median, and by about 0.3 e at most, in perchlorates, where our DFT code's match a calculation with all the electrons."}, "notes": ["A Bader charge is not an oxidation state: in a salt it's usually smaller, and in an alloy it also counts how the atoms share the space.", "Our own script averages the atoms' charges, and gives any maximum of the density on a bond between two like atoms of a non-metal or metalloid to those atoms.", "Electrons between the atoms, as in an electride, count as an atom's unless the density has a maximum there.", "The values leave out spin–orbit coupling.", "The remaining notes are on the crystal's structure and ground state.", "r²SCAN can give a metal moments that are too large, or that the real one lacks, and can choose the wrong order."], "structure": {"cell": {"a": 3.993, "c": 7.928}, "sites": [["Mn", "2a", 0, 0, 0], ["Rh", "2c", 0, 0.5, 0.25], ["Au", "2b", 0, 0, 0.5], ["Au", "2d", 0, 0.5, 0.75]], "relaxed_in": "r²SCAN", "starting_structure": "a calculated one from the Alexandria database"}, "values": {"mean_charges_e": {"Mn": 1.03, "Rh": -0.21, "Au": -0.41}, "mean_basin_volumes_Å3": {"Mn": 10.7, "Rh": 16.3, "Au": 18.1}}, "ground_state": {"method": "r²SCAN", "program": "our DFT code", "energy_above_hull_meV_per_atom": 43, "magnetic_order": "antiferromagnetic"}, "run_times": {"this_property": ["Our DFT code, r²SCAN single point with Bader charges (8 atoms, 810 k-points, spin-polarised): 2.8 min on 4 vCPUs (Intel Xeon)."]}}